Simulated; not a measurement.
{"fragment": "cyclo[CH2CH2CHCHCH]", "formula": "C5H7", "face": "Ti₅Si₃(0001)", "about": "Part of a network of reactions for the thermal atomic layer deposition of Ti5Si3 on itself. The slab was cut from the crystal at rev-vdW-DF2's lattice (a = 7.444, c = 5.105 Å), and is 7.7 Å thick, with its lowest 53% of atoms held and Si and Ti outermost. In rev-vdW-DF2 it had the lowest surface energy of 13 endings of 3 low-index faces that aren't polar, each in its smallest cell, at chemical potentials midway between those of the film's equilibria with its two neighbouring solids. It's a magnet in rev-vdW-DF2, with up to 0.3 μB on an atom, and the learned potentials that proposed its structures take no spin. In rev-vdW-DF2's tests of this slab with Cl, CO and an adatom, a finer k-mesh than the energies' moved an energy of adsorption by up to 0.005 eV (0.2%), and more held layers by 0.08 eV (3.8%), where the percentages are of those energies' mean size. The moments lie in the slab's held underside, and the calculated crystal has none. They vary by a few μB a cell with the method and the k-mesh, at little cost in energy. r²SCAN+rVV10 would make the clean slab a stronger magnet, and 10 meV an atom lower than without spin, but that state isn't used.", "method": "Plane-wave PAW DFT. rev-vdW-DF2 made the structures and vibrations, from starts that learned potentials proposed, and r²SCAN+rVV10, optB88-vdW and RPBE are single points on those structures. optB88-vdW is close kin to rev-vdW-DF2, so their agreement shows little, and RPBE has no dispersion, so it binds large fragments too weakly. A star marks what is adsorbed. Each fragment is alone in its cell on a clean face, where a film that grows is crowded and rough. Energies are electronic, with no zero-point energy unless they say so. The slab is Ti54Si36, with its lowest 48 atoms held, in a cell of 1.44 nm² by 25 Å, with a dipole correction. Its k-mesh is 2×2 shifted for structures and 3×3 shifted for energies, which are extrapolated from a Gaussian smearing of 0.2 eV. Each energy had a search for lower electronic states. rev-vdW-DF2's also tested for a magnet, and the other methods have spin only where it found one. Free molecules and solids were relaxed in rev-vdW-DF2 too, in cells and meshes of their own, and each method has one cutoff for them and the slab. Atoms count as bonded within 1.22 times the sum of their covalent radii plus 0.1 Å, and hollows of different stacking aren't told apart. Wavenumbers are with the slab held still, so by the reduced mass the stretch of a bond to one of its atoms is too low, by up to about half where that atom is much the lighter.", "search": "The learned potential PET-MAD relaxed 112 starts, which were made by docking it at random sites. It then tried 96 changes to the lowest. Another learned potential relaxed 144 more starts. DFT relaxed 5 of the proposed structures.", "known_errors": ["Against 9 binding energies of H, O and small molecules on Ru, Rh and Ir, derived from measurements, the mean absolute error was 0.33 eV (29% of the mean size) in rev-vdW-DF2, 0.49 (43%) in r²SCAN+rVV10, 0.33 (29%) in optB88-vdW and 0.29 (25%) in RPBE. In rev-vdW-DF2, all of them were too strong. RPBE's error is mostly that of NH₃ and two alkanes, which it binds too weakly or not at all. In rev-vdW-DF2, 7 differences between them of over 0.2 eV (0.61 on average) were 25% off, and 100% had the right sign. So rev-vdW-DF2 missed our pass mark (0.2 eV and 25%, with differences under 50% off and 85% right in sign). Trends between faces are barely tested. No measured case had a halogen, a precursor or a large ligand, or was on Mo or a compound.", "A random 75 early fragments were searched again, about three times as hard and from another seed. In rev-vdW-DF2 that found a state over 0.1 eV lower (3% of a mean formation energy) in 6 of them, by at most 0.8 eV. The larger ones among them had had about 50 to 65 starts on PET-MAD, where later ones have 112."], "first_starts_that_became_something_else_on_PET-MAD": {"cyclo[CCH2CH2CHCH]* + H*": 2, "CpH* + H*": 2}, "formation_energy_eV": {"reaction": "5 CH4(g) → cyclo[CH2CH2CHCHCH]* + 6.5 H2(g)", "rev-vdW-DF2": 3.3, "r²SCAN+rVV10": 3.85, "optB88-vdW": 3.41, "RPBE": 5.3, "range": "2.00 eV, 50% of their mean size (0.55 eV without RPBE)", "signs": "agree"}, "in_rev-vdW-DF2": {"bonded": "C to 1 Ti (×2); C to 3 Ti; H to 1 Ti (×2); C to 1 Si and 1 Ti", "bonds_to_the_slab_Å": {"C1–Ti(s)": [2.03], "C3–Ti(s)": [2.39, 2.4, 2.43], "H4–Ti(s)": [2.15], "C5–Ti(s)": [2.43], "H6–Ti(s)": [1.97], "C11–Si(s)": [2.13], "C11–Ti(s)": [2.51]}, "own_bonds_Å": {"C1–C3": 1.52, "C3–C5": 1.56, "C5–C8": 1.54, "C1–C11": 1.49, "C8–C11": 1.55}, "bader_charge_e": -1.24, "bader_charges_e": {"C1": -0.29, "C3": -0.48, "C5": -0.06, "C8": 0.04, "C11": -0.45}, "work_function_eV": {"clean": 4.54, "with_it": 4.11}, "d_band_centre_of_the_bonded_atoms_when_clean_eV": 0.95, "moment_of_the_cell_μB": {"clean": 2.07, "with_it": 3.03}, "largest_move_of_a_slab_atom_Å": 0.18, "wavenumbers_cm-1": "129 149 198 246 284 338 421 586 668 677 728 778 830 867 905 948 970 982 1003 1064 1093 1143 1166 1182 1195 1240 1278 1440 1549 2530 2712 2918 2970 2978 3014 3045", "poses_and_their_eV_above_it_on_the_structures_mesh": [["C to 1 Ti (×2); C to 3 Ti; H to 1 Ti (×2); C to 1 Si and 1 Ti", 0.0], ["C to 1 Ti (×2); C to 3 Ti; H to 1 Ti (×2)", 0.04], ["C to 2 Ti (×2); C to 1 Ti (×2); H to 1 Ti", 0.18], ["C to 3 Ti; H to 1 Ti; C to 1 Ti (×2)", 0.27], ["C to 1 Ti (×3); C to 2 Ti (×2); H to 1 Ti (×2)", 0.4]], "structure_Å": "C1 0.00 0.00 1.91; H2 -0.01 0.77 2.68; C3 1.29 -0.68 1.49; H4 2.18 -0.10 1.85; C5 1.24 -2.07 2.21; H6 1.58 -3.00 1.65; H7 1.96 -2.08 3.03; C8 -0.22 -2.25 2.68; H9 -0.29 -2.03 3.76; H10 -0.60 -3.27 2.51; C11 -0.97 -1.13 1.92; H12 -1.98 -0.89 2.30; Ti(s) -0.27 0.19 -0.10; Ti(s) 1.33 -2.38 -0.20; Ti(s) 2.81 0.23 -0.18; Si(s) -1.34 -2.08 0.05"}, "doubts": ["Some of these results are doubtful; see the notes after them."], "notes_on_the_results": {"doubts": ["It has no spin in r²SCAN+rVV10, which would make the slab a stronger magnet. Its energy includes rev-vdW-DF2's change with spin less the clean slab's, of -0.02 eV.", "It had the program's warning on its electronic state: unconfirmed state."]}, "run_times": ["a search for a fragment's poses with the learned potential PET-MAD (102 atoms): 1,278 s on 16 vCPUs (Intel Xeon).", "relaxations with a learned potential, and not DFT (102 atoms): 26 s on one shared H100.", "rev-vdW-DF2 relaxation of a slab, 6 runs (90 to 102 atoms): 360 to 1,655 s each on 16 vCPUs (AMD EPYC, Intel Xeon).", "rev-vdW-DF2 single point on a slab, with a search for lower electronic states, 4 runs (90 to 102 atoms): 38 to 9,352 s each on 16 vCPUs (AMD EPYC, Intel Xeon).", "r²SCAN+rVV10 single point on a slab, with a search for lower electronic states, 2 runs (90 to 102 atoms): 216 to 334 s each on 16 vCPUs (AMD EPYC, Intel Xeon).", "optB88-vdW single point on a slab, with a search for lower electronic states (90 atoms): 889 s on 16 vCPUs (AMD EPYC).", "RPBE single point on a slab, with a search for lower electronic states (90 atoms): 1,175 s on 16 vCPUs (AMD EPYC).", "rev-vdW-DF2 single point on a slab, with a search for lower electronic states, 2 runs (102 atoms): 834 to 1,030 s each on 32 vCPUs (AMD EPYC, Intel Xeon).", "rev-vdW-DF2 force constants of an adsorbate by finite differences in the DFT code, 2 runs (102 atoms): 1,457 to 1,698 s each on 16 vCPUs (AMD EPYC).", "optB88-vdW single point on a slab, with a search for lower electronic states (102 atoms): 877 s on 32 vCPUs (Intel Xeon).", "RPBE single point on a slab, with a search for lower electronic states (102 atoms): 629 s on 32 vCPUs (AMD EPYC)."]}